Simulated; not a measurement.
{"formula": "Fe3GaGe2", "space_group": "P6/mmm", "property": "optical response and colour of a metal", "method": {"name": "r²SCAN", "program": "dft", "known_error": "In our tests on 21 metals, its reflectance near 633 nm missed the measured one by 4 percentage points in the median, but by 19 to 28 in copper, TiN and AuAl₂, and in an earlier test by 38 in VN."}, "notes": ["The spectrum is that of independent particles, without local fields or spin–orbit coupling. The free electrons' damping isn't calculated, but taken as 0.1 eV. The transitions between bands are smeared by 0.1 eV, and their lifetimes, which would smooth peaks and dips, are left out.", "A reflectance is a flat surface's at normal incidence, and the colour is that of its mirror reflection in daylight. They and ε are means over polarisations. The film is free-standing and has that mean ε, and the sunlight is AM1.5G. The sphere is far smaller than the wavelength, and a value for a range is a mean over photon energy.", "These are the figures of the magnetic order that is given, and can change much with that order. The plasma energy and colour can be far off if the moments are false.", "The lowest plasmon is taken as the first energy at which ε₁ rises through zero with an ε₂ under 2, or under 5 if that zero is sharp. The strongest peak of energy loss can lie far higher. Over 8 eV ε₁ often grazes zero, so the plasmon can be many eV wide, and another zero could have counted. Its energy hasn't been tested against measurement.", "The remaining notes are on the crystal's structure and ground state.", "r²SCAN puts the magnetic metals Cr, Fe and Co too low in energy beside many of their compounds, so one that has been made can seem unstable, most of all where that element is among its competing phases.", "r²SCAN can give a metal moments that are too large, or that the real one lacks, and can choose the wrong order."], "values": {"unscreened_plasma_energy_of_free_electrons_eV": 2.57, "least_unscreened_plasma_energy_over_polarisations_eV": 2.4, "polarisation_of_plasmon_and_onset": "along c", "lowest_plasmon_eV": 18.03, "interband_onset_eV": null, "reflectance_percent": {"450 nm": 49, "550 nm": 53, "633 nm": 53, "650 nm": 52}, "permittivity_at_633_nm": {"ε1": 8.0, "ε2": 24}, "interband_ε2": {"0.5 eV": 46, "0.75 eV": 31, "1 eV": 25, "1.25 eV": 28, "1.5 eV": 28, "2 eV": 25, "3 eV": 15, "5 eV": 11}, "colour_CIELAB": {"L*": 78, "a*": -1, "b*": 4, "C*": 4}, "sunlight_absorbed_by_an_opaque_piece_percent": 47, "daylight_through_a_10_nm_film_percent": 21, "width_of_hyperbolic_range_eV": 0.0, "absorption_of_a_small_sphere_in_water_um2_per_um3": {"400 to 700 nm": 13, "700 to 1350 nm": 4.2}, "mean_interband_ε2_from_800_to_2500_nm": 30}, "structure": {"cell": {"a": 4.986, "c": 4.05}, "sites": [["Fe", "3f", 0.5, 0, 0], ["Ga", "1a", 0, 0, 0], ["Ge", "2d", "1/3", "2/3", 0.5]], "relaxed_in": "r²SCAN", "starting_structure": "a calculated one, made by putting other elements into a structure from the Materials Project or the Crystallography Open Database and relaxing it with the learned potential PET-OMat"}, "ground_state": {"method": "r²SCAN", "program": "dft", "energy_above_hull_meV_per_atom": 1, "magnetic_order": "antiferromagnetic"}, "notes_on_the_results": {"notes": ["The free electrons' plasma energy is 2.57 eV (2.4 across c and 2.9 along c). The plasmon is given for light polarised along c, where the crystal conducts best. That polarisation's ε₁ first rises through zero at 0.36 eV, but with an ε₂ of 49 that is too damped to count as a plasmon. The lowest zero that is sharp, or has little loss, is the plasmon at 18.03 eV.", "Up to 8 eV, the mean ε₂ of the transitions between bands has a local peak of 46 at 0.5 eV. For light polarised along c, the ε₂ of the transitions between bands is already over 1 at 0.3 eV, the lowest energy that is looked at, so no onset is given. A clear window, in which it stays under 1 just above the plasmon, is looked for only where the plasmon lies under 5 eV.", "At 633 nm, depending on the polarisation, it reflects 50% across c and 58% along c, a contrast of 8 points.", "The absorption of a small sphere of it in water has no strong, clear peak between 0.5 and 5 eV, but rises to 48 μm² per μm³ by 5 eV. The sphere's plasmon needs ε₁ near −3.5 and a small ε₂.", "From 2.02 eV to 3.77 eV, ε₁ is negative for one polarisation and positive for another, and that is the widest of several such stretches. But to count as hyperbolic it has to be larger in size than ε₂ in both, and no such range is 0.05 eV wide. Within that stretch it comes nearest at 3.26 eV, where ε is 4.2 + 14i across c and −3.3 + 11i along c."]}, "run_times": {"this_property": ["r²SCAN single point with independent-particle optics (12 atoms, 600 k-points, 84 empty bands, spin-polarised): 28 min on 16 vCPUs (AMD EPYC)."]}}